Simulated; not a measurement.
{"formula": "FeRh3Ir4", "space_group": "C2/m", "property": "electric field gradients and quadrupole couplings", "method": {"name": "r²SCAN", "program": "our DFT code", "known_error": "In our tests on 74 crystals, none a known magnet or with a U, 83 quadrupole couplings lay typically 10% from the measured ones, but small ones can be far off, and in four salts with nearly degenerate d orbitals Fe's Mössbauer splittings were mostly 1.6 to 3 times too large."}, "notes": ["The gradients are for atoms at rest. Vzz is the tensor's principal value of largest size. A coupling is the size of eQVzz/h, for the isotope's tabulated quadrupole moment Q (Stone, IAEA, INDC(NDS)-0833, 2021). A site's number counts its element's sites in the structure's order. The gradients are calculated with harder PAW data than usual, which can change the gradients at elements other than Ir by about a tenth.", "Spin–orbit coupling is left out, which can move the gradients at and beside Ir. In our tests it moved some heavy elements' by next to nothing, and Bi's in Bi₂Se₃ by over half.", "The gradients are those of the magnetic state, whose order, uneven filling of the orbitals or slight distortion can give a site a gradient or an asymmetry that the structure's symmetry forbids. Where it makes a site's atoms differ, the largest is given. An NQR line leaves out the hyperfine field of that order, which would split it.", "The remaining notes are on the crystal's structure and ground state.", "r²SCAN puts the magnetic metals Cr, Fe and Co too low in energy beside many of their compounds, so one that has been made can seem unstable, most of all where that element is among its competing phases.", "r²SCAN can give a metal moments that are too large, or that the real one lacks, and can choose the wrong order."], "caution": "Some of these results are doubtful; see the notes after them.", "structure": {"cell": {"a": 18.11, "b": 2.704, "c": 4.673, "beta": 104.55}, "sites": [["Fe", "2a", 0, 0, 0], ["Rh", "2d", 0, 0.5, 0.5], ["Rh", "4i", 0.2489, 0, 0.2496], ["Ir", "4i", 0.1246, 0, 0.4617], ["Ir", "4i", 0.3772, 0, 0.04]], "relaxed_in": "r²SCAN", "starting_structure": "a calculated one from the Alexandria database"}, "values": {"sites": {"Fe": {"Vzz_1e21_V_per_m2": -1.95, "asymmetry": 0.94}, "Rh1": {"Vzz_1e21_V_per_m2": -2.67, "asymmetry": 0.5}, "Rh2": {"Vzz_1e21_V_per_m2": 0.74, "asymmetry": 0.21}}}, "ground_state": {"method": "r²SCAN", "program": "our DFT code", "energy_above_hull_meV_per_atom": 26, "magnetic_order": "antiferromagnetic"}, "notes_on_the_results": {"notes": ["At Ir1, a coarser mesh of k-points changes the gradient by 14%.", "At Ir2, a coarser mesh of k-points changes the gradient by 13%.", "By Löwdin's projections, Ir1's d orbitals hold 7.87 electrons, and dxy + dx²−y² − (dxz + dyz)/2 − dz² is +0.01, with z along the axis of Vzz; Ir2's d orbitals hold 7.91 electrons, and dxy + dx²−y² − (dxz + dyz)/2 − dz² is −0.13, with z along the axis of Vzz. These counts move charge from anions to cations, so they compare only between sites with like neighbours, and to about 0.03 electron. A positive imbalance makes Vzz more positive, but uneven p orbitals, which aren't counted, often outweigh it.", "The gradient at Ir1 and Ir2 is less sure than the known error says. In our repeats of gradients over 0.3 × 10²¹ V/m² that passed our other checks, our DFT code's and VASP's sizes differed by over a quarter at 17 of 48 sites of Ni and 12 of 44 of Ir, against 4% of all others.", "At Fe, Rh1 and Rh2, a coarser mesh of k-points may change the gradient by up to a quarter, or by 0.04 × 10²¹ V/m² where it is small.", "Where the asymmetry is near 1, Vzz's sign and axis say little."]}, "run_times": {"this_property": ["Our DFT code, r²SCAN single point with electric field gradients (16 atoms, 1,080 k-points, spin-polarised, 800 eV cutoff): 4.4 min on 32 vCPUs (AMD EPYC).", "Our DFT code, r²SCAN single point with electric field gradients (16 atoms, 480 k-points, spin-polarised, 800 eV cutoff): 3.4 min on 16 vCPUs (AMD EPYC).", "Our DFT code, r²SCAN single point (16 atoms, 480 k-points, spin-polarised): 73 s on 16 vCPUs (AMD EPYC).", "Together these used 3.6 vCPU-hours."]}}